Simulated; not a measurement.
{"formula": "Cs2SrU2O7", "space_group": "I4/mmm", "property": "refractive index and optical absorption", "method": {"name": "r²SCAN+U by independent particles, moved to HSE06's gap, without excitons, local fields, phonons or spin–orbit coupling", "program": "dft", "known_error": "We have no test on magnets, and in our tests on 54 other crystals with direct gaps over 1.2 eV, it missed the refractive index measured below the gap by 3% on average."}, "notes": ["In a magnet one shift for all transitions is crude, and those within an ion's own shell, which colour many such crystals, are missing. With uranium, spin–orbit coupling could lower the edge by anything from almost nothing to about 1.2 eV, and no value from this spectrum is corrected for that. If p, d or f levels of uranium form a band edge, spin–orbit coupling mixes them, which can brighten a weak or forbidden transition, though not one that parity forbids, and can shrink the spread between polarisations. r²SCAN+U misplaces the f levels of uranium, so the transitions from or to them are unreliable.", "Spin–orbit coupling, which is left out, splits a partly filled f shell, and may change the gap and this spectrum markedly.", "The onsets share the error of HSE06's gap. We have no test on such magnets, and in our tests on four magnetic dioxides of actinides HSE06 missed the measured gap by 0.3 eV on average.", "The remaining notes are on the crystal's structure and ground state.", "The ground state's moments on uranium are the spins alone, without the orbital moments that spin–orbit coupling brings. The real moments on uranium, and their order, may be quite different, or they may vanish.", "In our tests on UO₂, CeO₂ and CeF₃, the gap in r²SCAN+U was about 1 to 3 eV too narrow (against the measured gaps in Chen and Kaltsoyannis, J. Phys. Chem. C 126, 11426, 2022; Lukens et al., Chemical Science, 2023; and Itoh et al., Journal of Luminescence, 2009).", "With spin–orbit coupling a gap in r²SCAN+U is usually too narrow, so it needn't be nearer the real one than the gap without.", "r²SCAN+U can choose the wrong magnetic order, or give one to a crystal that really has none."], "structure": {"cell": {"a": 4.373, "c": 23.677}, "sites": [["Cs", "4e", 0, 0, 0.1929], ["Sr", "2a", 0, 0, 0], ["U", "4e", 0, 0, 0.4097], ["O", "2b", 0, 0, 0.5], ["O", "4e", 0, 0, 0.3255], ["O", "8g", 0, 0.5, 0.0788]], "relaxed_in": "r²SCAN+U (U = 1 eV on uranium)", "starting_structure": "a calculated one from the Alexandria database"}, "values": {"refractive_index_at_long_wavelengths": 1.93, "electronic_permittivity": 3.71, "refractive_index_at_589_nm": 1.97, "refractive_index_at_589_nm_by_polarisation": {"across c": 1.94, "along c": 2.01}, "birefringence_at_long_wavelengths": 0.069, "birefringence_at_589_nm": 0.07, "abbe_number": 34, "onset_of_direct_absorption_at_1_per_μm_eV": 5.15, "onset_above_band_gap_eV": 1.39, "onset_of_direct_absorption_at_10_per_μm_eV": 5.42, "direct_absorption_at_589_nm_per_μm": 0, "efficiency_of_an_ideal_solar_cell_0.5_μm_thick_by_direct_absorption_percent": 0.1}, "ground_state": {"method": "r²SCAN+U", "program": "dft", "energy_above_hull_meV_per_atom": 0, "magnetic_order": "antiferromagnetic"}, "notes_on_the_results": {"notes": ["Every transition is moved up by 1.31 eV, which makes the least direct gap 3.77 eV, as in HSE06. That is also its band gap, to within 0.02 eV.", "The transition across r²SCAN+U's least direct gap is forbidden or nearly so: its Kane energy 2|p|²/m is under 0.01 eV. The first transition at that point whose mean Kane energy is 1 eV or more lies 1.65 eV higher.", "Direct absorption that is under 1 per μm, but can still matter in a thick piece, begins at the least direct gap of 3.77 eV.", "Some polarisation reaches 1 per μm at 4.15 eV, and each has done so by 4.38 eV. But they don't all reach it at once until 5.29 eV. By axis, it is first reached at 4.16 eV across c and 4.38 eV along c.", "Up to 11 eV, the mean ε₂, smoothed by 0.1 eV, has peaks of 4.2 at 5.9 eV, 3.6 at 7.5 eV, 3.9 at 8.2 eV and 4.3 at 9.0 eV."]}, "run_times": {"this_property": ["HSE06 single point with band energies, 2 runs (24 atoms, 20 k-points, bands at 4 k-points, spin-polarised): 7.4 to 7.8 min each on 16 vCPUs (Intel Xeon).", "PBEsol+U single point, 2 runs (24 atoms, 9 k-points, spin-polarised): 30 s each on 4 vCPUs (Intel Xeon).", "PBEsol+U search for the lowest filling of the orbitals (24 atoms, 9 k-points, spin-polarised, light settings): 39 s on 4 vCPUs (Intel Xeon).", "r²SCAN+U single point with independent-particle optics, 2 runs (24 atoms, 100 k-points, spin-polarised): 24 s (1 k-point for the optics, 96 empty bands) and 32 min (147 empty bands, k·p interpolation between the k-points) on 16 vCPUs.", "Together these used 13 vCPU-hours."]}}